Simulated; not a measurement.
{"formula": "Nb5N6", "space_group": "P6_3/mcm", "property": "thermal expansion", "method": {"name": "the quasi-harmonic approximation to first order (Grüneisen's relation), by finite displacements in r²SCAN", "program": "The DFT code for the forces and stresses, with our own scripts for the phonons and their sums", "known_error": "In our test of r²SCAN on 24 metals, mostly elements, the mean coefficient near 300 K was typically 10% from the measured one, and nine in ten were within 27%, while along an axis r²SCAN and PBEsol differed by up to 7 × 10⁻⁶/K in seven metals, and by 17 in a layered one."}, "notes": ["The phonons are frozen waves at one special wavevector, in a supercell of 44 atoms, with the crystal pulled and pushed by up to 0.8%.", "The modes and the stiffness are kept as at 0 K, so above 300 K a real crystal's coefficient usually rises further than these do.", "The full quasi-harmonic approximation, which lets the crystal soften as it swells and here, as a simplification, takes each frequency as a straight line in the strain, is no surer than the first order.", "In our test, a finer set of wavevectors typically moved the Grüneisen parameter of a group of modes by under 0.1, but by up to 0.4, and its mean frequency by up to 6%.", "The listed modes are at the volume of 0 K, and their Grüneisen parameters are for pressure from all sides. A single mode's is less sure than a group's, above all at a low frequency.", "In a metal the axes are much less sure than their mean.", "Left out are defects, melting and other changes of phase, and any anharmonicity beyond the modes' shift with strain.", "A mean coefficient is over the directions, and at one temperature unless a range is named. The bulk moduli are Reuss's bound. Those at 0 and 300 K are the static lattice's at those temperatures' volumes, so they have only the softening that comes from swelling. The modes are grouped by frequency, and their Grüneisen parameters are weighted by heat capacity. Those, the thermal pressures and any compliances are at the volume of 0 K with zero-point motion, and the mean coefficient is the thermal pressure over three times the modulus there."], "structure": {"cell": {"a": 5.21, "c": 10.405}, "sites": [["Nb", "4d", "1/3", "2/3", 0], ["Nb", "6g", 0.3244, 0, 0.25], ["N", "12k", 0.3414, 0, 0.6221]], "relaxed_in": "r²SCAN", "starting_structure": "a measured one from the Crystallography Open Database"}, "values": {"mean_linear_expansion_at_300_K_1e-6_per_K": 6.1, "expansion_by_axis_at_300_K_1e-6_per_K": {"a": 5.9, "b": 5.9, "c": 6.7}, "thermal_pressure_by_axis_at_300_K_MPa_per_K": {"a": 5.0, "b": 5.0, "c": 5.4}, "compliances_at_0_K_per_TPa": {"S11 + S12": 1.7, "S13": -0.5, "S33": 2.16}, "mean_linear_expansion_by_temperature_1e-6_per_K": {"100 K": 2.6, "200 K": 4.8, "300 K": 6.1, "400 K": 6.8, "500 K": 7.2, "700 K": 7.7, "1000 K": 7.9, "1300 K": 8.0}, "mean_linear_expansion_from_300_to_1000_K_1e-6_per_K": 7.4, "fully_quasi_harmonic_expansion_at_300_K_1e-6_per_K": 6.3, "mean_gruneisen_parameter_at_300_K": 1.87, "mean_frequency_by_half_of_the_modes_cm-1": {"lower": 225, "upper": 552}, "gruneisen_parameter_by_half_of_the_modes": {"lower": 2.0, "upper": 1.6}, "part_of_mean_expansion_by_half_of_the_modes_1e-6_per_K": {"lower": 4.1, "upper": 2.1}, "thermal_pressure_at_300_K_MPa_per_K": 5.2, "zero_point_swelling_percent_of_volume": 0.62, "volume_at_300_K_Å3_per_atom": 11.22, "density_at_300_K_g_per_cm3": 7.38, "static_bulk_modulus_GPa": 287, "bulk_modulus_at_0_K_GPa": 281, "bulk_modulus_at_300_K_GPa": 278, "heat_capacity_at_constant_pressure_at_300_K_J_per_K_mol_atoms": 18.8, "specific_heat_at_300_K_J_per_g_K": 0.377, "electrons_part_of_heat_capacity_J_per_K_mol_atoms": 0.2, "calculated_wavevectors": [{"at": "M", "modes_as_cm-1_and_gruneisen_parameter": [[105, 3.2], [106, 4.9], [118, 5.2], [123, 2.2], [138, 3.4], [140, 4.5], [141, 2.8], [154, 1.2], [181, 1.69], [181, 2.2], [184, 1.57], [188, 1.63], [194, 2.2], [198, 1.22], [202, 1.72], [211, 1.44], [211, 1.69], [213, 1.32], [224, 1.85], [224, 1.41], [235, 1.11], [237, 1.15], [240, 1.67], [246, 1.52], [258, 1.72], [262, 1.51], [266, 1.44], [273, 1.85], [304, 1.75], [313, 1.82], [454, 0.94], [455, 1.09], [458, 1.34], [476, 1.3], [486, 1.14], [488, 0.91], [493, 0.89], [500, 1.02], [504, 0.95], [504, 1.96], [509, 1.95], [512, 0.96], [513, 2.39], [514, 2.3], [520, 1.0], [532, 1.82], [540, 0.99], [542, 1.86], [546, 1.95], [554, 1.96], [554, 2.09], [559, 2.01], [563, 1.96], [564, 1.97], [571, 1.87], [572, 1.72], [589, 1.72], [590, 1.71], [596, 1.76], [599, 1.65], [601, 1.71], [614, 1.7], [617, 1.7], [627, 1.7], [632, 1.72], [636, 1.65]]}]}, "measured": ["Measured: volume 11.02 Å³/atom (diffraction)."], "ground_state": {"method": "r²SCAN", "program": "dft", "energy_above_hull_meV_per_atom": 0, "magnetic_order": "none"}, "notes_on_the_results": {"notes": ["The wavevectors were chosen by the learned potentials PET-OMAD and PET-MAD, which give 6.2 and 6.7 × 10⁻⁶/K for the mean coefficient at 300 K, on structures that the potentials relaxed and DFT didn't. In our tests on smaller cells such a set typically missed a denser one's mean coefficient by 1%, and one time in ten by 4%, and an axis by three times as much.", "No mode at these wavevectors has a negative Grüneisen parameter.", "In DFT the crystal has no imaginary mode at the wavevectors that were calculated for these numbers, near the volume that zero-point motion gives it. The electrons are smeared by 0.25 eV, which can hide an instability that comes from states near the Fermi level. The crystal is stable throughout the zone in the learned potentials PET-OMAD, PET-MAD and PET-OMat, on structures that the potentials relaxed and DFT didn't.", "A separate calculation of its harmonic spectrum, by frozen waves, found no imaginary mode at its own wavevectors."]}, "run_times": {"this_property": ["The learned potential PET-OMAD, relaxation, and quasi-harmonic phonons in supercells (22-atom unit cell): 3.6 min on 4 vCPUs (AMD EPYC).", "The learned potential PET-MAD, relaxation, and quasi-harmonic phonons in supercells (22-atom unit cell): 6.0 min on 4 vCPUs (AMD EPYC).", "The learned potential PET-OMat, relaxation, and quasi-harmonic phonons in supercells (22-atom unit cell): 3.7 min on 4 vCPUs (AMD EPYC).", "r²SCAN single point, 16 runs (22 atoms, 196 k-points): 30 to 51 s each on 4 vCPUs (Intel Xeon), summing to 11 min.", "r²SCAN single point, 44 runs (44 atoms, 60 k-points): 20 s to 2.1 min each on 16 vCPUs, summing to 36 min.", "Together these used 11 vCPU-hours."]}}